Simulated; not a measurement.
{"formula": "LaMgPt2Zn2", "space_group": "P-3m1", "property": "Bader charges", "method": {"name": "r²SCAN, with Bader's analysis of the density", "program": "our DFT code", "known_error": "In our tests on over 100 crystals, our DFT code's and VASP's mean charges of an element differed by 0.01 e in the median, and by about 0.3 e at most, in perchlorates, where our DFT code's match a calculation with all the electrons."}, "notes": ["A Bader charge is not an oxidation state: in a salt it's usually smaller, and in an alloy it also counts how the atoms share the space.", "Our own script averages the atoms' charges, and gives any maximum of the density on a bond between two like atoms of a non-metal or metalloid to those atoms.", "Electrons between the atoms, as in an electride, count as an atom's unless the density has a maximum there.", "The values leave out spin–orbit coupling."], "values": {"mean_charges_e": {"La": 1.65, "Mg": 1.6, "Pt": -1.7, "Zn": 0.08}, "mean_basin_volumes_Å3": {"La": 21.9, "Mg": 5.8, "Pt": 28.5, "Zn": 15.4}}, "structure": {"cell": {"a": 4.401, "c": 6.883}, "sites": [["La", "1a", 0, 0, 0], ["Mg", "1b", 0, 0, 0.5], ["Pt", "2d", "1/3", "2/3", 0.2892], ["Zn", "2d", "1/3", "2/3", 0.6802]], "relaxed_in": "r²SCAN", "starting_structure": "a calculated one from the Alexandria database"}, "ground_state": {"method": "r²SCAN", "program": "our DFT code", "energy_above_hull_meV_per_atom": 0, "magnetic_order": "none"}, "run_times": {"this_property": ["Our DFT code, r²SCAN single point with Bader charges (6 atoms, 847 k-points): 20 s on 4 vCPUs (AMD EPYC)."]}}